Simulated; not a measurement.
{"formula": "NaBa4Bi3O12", "space_group": "Im-3m", "property": "refractive index and optical absorption", "method": {"name": "r²SCAN by independent particles, moved to HSE06's gap, without excitons, local fields, phonons or spin–orbit coupling", "program": "dft", "known_error": "In our tests on 54 crystals with direct gaps over 1.2 eV, it missed the refractive index measured below the gap by 3% on average, while Abbe numbers were about a quarter too high, and absorption near the edge was often only half the measured."}, "notes": ["If p, d or f levels of Bi form a band edge, spin–orbit coupling mixes them, which can brighten a weak or forbidden transition, though not one that parity forbids.", "The onsets share the error of HSE06's gap. In our tests on 150 semiconductors to which it gave 1 to 4 eV, HSE06 missed the measured gap by 0.3 eV on average, and was up to about 1 eV too narrow in ionic ones.", "The remaining notes are on the crystal's structure and ground state.", "The gap in r²SCAN is typically 20 to 30% too narrow, by our tests."], "caution": "Some of these results are doubtful; see the notes after them.", "values": {"refractive_index_at_long_wavelengths": 2.1, "electronic_permittivity": 4.41, "refractive_index_at_589_nm": 2.21, "abbe_number": null, "onset_of_direct_absorption_at_1_per_μm_eV": 2.59, "onset_above_band_gap_eV": 0.5, "onset_of_direct_absorption_at_10_per_μm_eV": 3.47, "direct_absorption_at_589_nm_per_μm": 0, "efficiency_of_an_ideal_solar_cell_0.5_μm_thick_by_direct_absorption_percent": 8.9}, "structure": {"cell": {"a": 8.559}, "sites": [["Na", "2a", 0, 0, 0], ["Ba", "8c", 0.25, 0.25, 0.25], ["Bi", "6b", 0, 0.5, 0.5], ["O", "12d", 0.25, 0, 0.5], ["O", "12e", 0.2663, 0, 0]], "relaxed_in": "r²SCAN", "starting_structure": "a calculated one from the Materials Project"}, "ground_state": {"method": "r²SCAN", "program": "dft", "energy_above_hull_meV_per_atom": 0, "magnetic_order": "none"}, "notes_on_the_results": {"notes": ["Every transition is moved up by 0.96 eV, which makes the least direct gap 2.13 eV, as in HSE06. The band gap in HSE06 is 2.09 eV, and without phonons nothing is absorbed between the two.", "The transition across r²SCAN's least direct gap, at Γ, is forbidden or nearly so: its Kane energy 2|p|²/m is under 0.01 eV. The first transition at that point whose mean Kane energy is 1 eV or more lies 0.47 eV higher.", "Direct absorption that is under 1 per μm, but can still matter in a thick piece, begins at the least direct gap of 2.13 eV.", "Up to 9 eV, the mean ε₂, smoothed, has peaks of 2.4 at 5.0 eV and 5.4 at 8.5 eV.", "The index rises by 0.1729 from 656 to 486 nm, for an Abbe number of 7.0, which doesn't count, since the crystal absorbs at or near those wavelengths.", "Sunlight (AM1.5G) offers 12.7 mA/cm² above the band gap of 2.09 eV, of which a film 500 nm thick on a mirror, with no reflection at its front, absorbs 5.5. With only the radiative loss of a perfect absorber with that gap, a film's efficiency would be 8.9%."]}, "run_times": {"this_property": ["HSE06 single point (20 atoms, 4×4×4 k-mesh): 24 s on 16 vCPUs (AMD EPYC).", "r²SCAN single point with independent-particle optics, 2 runs (20 atoms, 4×4×4 k-mesh): 12 s (1 k-point for the optics, 47 empty bands) and 6.2 min (85 empty bands) on 4 vCPUs (AMD EPYC).", "Together these used 32 vCPU-minutes."]}}